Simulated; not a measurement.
{"formula": "NiRu2Pt2", "space_group": "I4/mmm", "property": "magnetocrystalline anisotropy and orbital moments", "method": {"name": "r²SCAN with spin–orbit coupling, in the projected form, by second variation, summed by tetrahedra", "program": "dft", "known_error": "On 20 ferromagnetic metals in our tests, given their measured structures and orders, it had the measured easy direction for 16 and the anisotropy constant within a factor of two for 10, but another order can reverse its sign. r²SCAN has no unique form for spins that can tilt. On 60 random magnets with small cells, in the DFT code but with smearing, older PAW data and coarser k-meshes, the spin–orbit part in its multicollinear form, which we trust less, differed from the projected form's by a median of 21%, and had the other sign for 6. In the projected form, second variation came within 10% of self-consistent runs for 56 of the 58 of those that had both."}, "notes": ["With so heavy an element, second variation can be a third off a self-consistent result.", "The anisotropy is for 0 K, and includes the dipolar energy. We haven't tested the orbital moments against measurements.", "The remaining notes are on the crystal's structure and ground state.", "r²SCAN can give a metal moments that are too large, or that the real one lacks, and can choose the wrong order."], "caution": "The crystal's structure or ground state is in some doubt; see the notes after the results.", "values": {"anisotropy_constant_MJ_per_m3": -1.22, "anisotropy_energy_meV_per_magnetic_atom": -0.52, "easy_plane_at_right_angles_to": "c", "direction_is_clear_of_the_k_point_error": true, "field_that_turns_it_out_of_the_plane_T": 15, "spin_magnetisation_T": 0.21, "orbital_moments_μB": {"spins along c": {"Ni": 0.043, "Pt": 0.04}, "spins along [110]": {"Ni": 0.033, "Pt": 0.047}}}, "structure": {"cell": {"a": 2.705, "c": 18.727}, "sites": [["Ni", "2a", 0, 0, 0], ["Ru", "4e", 0, 0, 0.2036], ["Pt", "4e", 0, 0, 0.4041]], "relaxed_in": "r²SCAN", "starting_structure": "a calculated one from the Alexandria database"}, "ground_state": {"method": "r²SCAN", "program": "dft", "energy_above_hull_meV_per_atom": 26, "magnetic_order": "ferromagnetic", "kind_of_order_is_decided_in_this_method": false}, "notes_on_the_results": {"notes": ["Spin–orbit coupling is added to the collinear state by second variation. In r²SCAN the spin moments within atomic spheres are Ni 0.96, Pt 0.17 μB.", "The spins lie in the plane at right angles to c. Along c they cost 0.52 meV per magnetic atom more, so K = −1.22 MJ/m³, to within about 0.15 from the k-points and how they are summed.", "In meV per magnetic atom, the energy along [110] less that along c is made of −0.50 from spin–orbit coupling in second variation with smearing, −0.01 from removing the smearing and −0.01 from the dipolar fields between the atoms (without a sample's shape). Half the change in each element's spin–orbit energy is Ni +0.14, Ru +0.12, Pt −0.67. That splits what two elements cause together equally between them, and would add up to the first part if second order were exact.", "Orbital moments are means over a site's atoms, projected on orthogonalised (Löwdin) atomic orbitals, in second variation, and positive where parallel to the atom's spin.", "As a magnet it has no easy axis, and so no magnetic hardness.", "The dipolar part is summed over the spin density of the run without spin–orbit coupling. It leaves out each atom's field on itself, taking an atom to be all the points that lie nearest to it.", "In its projected form, r²SCAN sees the spin density only along the direction that is being tested, so a tilt of the spins away from that direction has no exchange field.", "By the DFT code's own check, the state without spin–orbit coupling may be unstable. No lower one was sought, and it could have another anisotropy.", "The finest k-mesh has 18,225 points. The directions' energies are summed on it by tetrahedra, which have no smearing but converge more slowly with the k-mesh. The density, the spin and orbital moments and the elements' shares have a Gaussian smearing of 0.1 eV. The PAW data and the cutoff, of 627 eV, are the defaults of the DFT code.", "The remaining notes are on the crystal's structure and ground state.", "The magnetic order is undecided, since the lowest states are too close to rank with confidence."]}, "run_times": {"this_property": ["r²SCAN single point (5 atoms, 675 k-points, spin-polarised): 42 s on 4 vCPUs (Intel Xeon).", "NumPy and SciPy, dipolar sum over the spin density: 4 s on 4 vCPUs (Intel Xeon).", "r²SCAN single point with force-theorem magnetic anisotropy, continued from the converged state, 2 runs (5 atoms, 675 k-points, spin-polarised): 4.2 min (5,400-point k-mesh for the non-self-consistent bands) and 8.7 min (18,225-point k-mesh for the non-self-consistent bands) on 4 vCPUs (Intel Xeon).", "Together these used 54 vCPU-minutes."]}}